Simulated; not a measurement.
{"formula": "MnCu4Zn5", "space_group": "P4/mmm", "property": "relaxed structure and formation energy", "method": {"name": "r²SCAN", "program": "dft", "known_error": "On magnetic metals in our tests, it missed measured formation enthalpies by 0.08 eV per atom and volumes by 2% on average. Its competing phases and elements may have used any of our builds. Put on one zero, their energies agreed within 0.13 meV per atom in nine of ten, but about one magnetic run in fifty ended in another state."}, "notes": ["The hull is built from a list of measured and predicted phases of these elements, in the same method. Most of those were relaxed by a learned potential and then loosely by DFT, which in a few left the potential's cell as it was.", "In our tests the cohesive energies of 22 transition metals missed by 0.4 eV per atom on average, and a compound carries its elements' errors in proportion.", "The states at the Fermi level are averaged over about 0.1 eV.", "A label such as Cu1 counts that element's sites, in the structure's order.", "The formation energy is relative to antiferromagnetic δ-Mn (lower in r²SCAN than its usual form), fcc Cu and hcp Zn.", "Our list of phases has no other structure of this formula, so none was compared.", "r²SCAN can give a metal moments that are too large, or that the real one lacks, and can choose the wrong order."], "values": {"formation_energy_eV_per_atom": -0.102, "energy_above_hull_meV_per_atom": 19, "cohesive_energy_eV_per_atom": 2.72, "band_gap_eV": 0.0, "states_at_fermi_level_per_eV_per_atom": 0.28, "unenhanced_sommerfeld_coefficient_mJ_per_K2_per_mol_of_atoms": 0.65, "density_g_per_cm3": 8.23, "volume_Å3_per_atom": 12.83, "magnetic_order": "antiferromagnetic", "kind_of_order_is_decided_in_this_method": true, "net_moment_μB_per_formula_unit": 0.0, "dimensions_of_bonding": 3, "is_polar": false, "nearest_neighbours_Å": {"Cu–Zn": 2.53, "Mn–Zn": 2.69}, "neighbours": {"Mn": "8 Zn at 2.69 Å and 4 Mn at 2.88 Å", "Cu1": "8 Zn at 2.53 Å and 4 Cu at 2.88 Å", "Cu2": "8 Zn at 2.53 Å and 4 Cu at 2.88 Å", "Zn1": "8 Cu at 2.53 Å and 4 Zn at 2.88 Å", "Zn2": "4 Cu at 2.53 Å, 4 Mn at 2.69 Å and 4 Zn at 2.88 Å", "Zn3": "8 Cu at 2.53 Å and 4 Zn at 2.88 Å"}, "shortest_distances_of_other_pairs_Å": {"Mn–Cu": 3.24}, "lowest_mixture_of_other_formulas": [{"formula": "Cu5Zn8", "space_group": "I-43m", "share_of_atoms": 0.787, "formation_energy_eV_per_atom": -0.126, "structure_is_from": "the Materials Project"}, {"formula": "Mn2Cu", "space_group": "I4/mmm", "share_of_atoms": 0.15, "formation_energy_eV_per_atom": -0.118, "structure_is_from": "our own calculations"}, {"formula": "Cu3Zn", "space_group": "Pm-3m", "share_of_atoms": 0.063, "formation_energy_eV_per_atom": -0.076, "structure_is_by_analogy": true}], "energy_above_that_mixture_meV_per_atom": 19}, "structure": {"cell": {"a": 2.882, "c": 15.448}, "sites": [["Mn", "1a", 0, 0, 0], ["Cu", "2g", 0, 0, 0.2099], ["Cu", "2g", 0, 0, 0.4034], ["Zn", "1d", 0.5, 0.5, 0.5], ["Zn", "2h", 0.5, 0.5, 0.1132], ["Zn", "2h", 0.5, 0.5, 0.3065]], "relaxed_in": "r²SCAN", "before_relaxation": {"source": "a calculated one from the Alexandria database", "space_group": "P4/mmm", "cell": {"a": 2.927, "c": 15.403}, "sites": [["Mn", "1a", 0, 0, 0], ["Cu", "2g", 0, 0, 0.2056], ["Cu", "2g", 0, 0, 0.4021], ["Zn", "1d", 0.5, 0.5, 0.5], ["Zn", "2h", 0.5, 0.5, 0.1069], ["Zn", "2h", 0.5, 0.5, 0.304]]}}, "notes_on_the_results": {"notes": ["DFT reaches this structure both by itself and after a learned potential has taken the relaxation's first steps. No distortion of lower symmetry was looked for, except any that an order of spins or orbitals brings, so the crystal may be unstable against one."]}, "run_times": {"relaxation_and_ground_state": ["The learned potential PET-OMat, first guess at the structure, which DFT may not use (10 atoms): 9 s on 4 vCPUs (AMD EPYC).", "r²SCAN single point, 5 runs (10 atoms, spin-polarised): from 13 s (64 k-points) to 46 s (676 k-points) on 4 vCPUs (Intel Xeon), summing to 2.0 min.", "r²SCAN single point, 8 runs (spin-polarised): from 12 s (20 atoms, 144 k-points, light settings) to 82 s (40 atoms, 108 k-points, light settings) on 16 vCPUs, summing to 3.7 min.", "r²SCAN relaxation, 5 runs (spin-polarised): from 19 s (10 atoms, 324 k-points, 4 steps) to 59 s (10 atoms, 392 k-points, 10 steps) on 16 vCPUs, summing to 2.9 min.", "r²SCAN relaxation (10 atoms, 128 k-points, spin-polarised, 5 steps): 33 s on 4 vCPUs (Intel Xeon).", "r²SCAN single point (20 atoms, 338 k-points, spin-polarised): 5.9 min on 16 vCPUs (AMD EPYC).", "r²SCAN relaxation (20 atoms, 338 k-points, spin-polarised, 11 steps): 79 min on 16 vCPUs (Intel Xeon).", "r²SCAN single point with band energies (20 atoms, 338 k-points, bands at 126 k-points, spin-polarised): 75 s on 16 vCPUs (Intel Xeon).", "Together these used 25 vCPU-hours."]}}